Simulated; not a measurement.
{"formula": "SrCa2MoO6", "space_group": "P2_1/c", "property": "orbital make-up of the electronic states", "method": {"name": "r²SCAN, with Löwdin's projections of the states", "program": "our DFT code", "known_error": "In our tests on 61 crystals, our DFT code and VASP agreed within 0.05 eV on a centre and 1 point on a share nine times in ten, but another choice of orbitals often changes a share by 10 to 60% of itself, and typically moves a centre by 0.1 eV, or by 0.3 for an early metal's d and 0.7 for a metal's p."}, "notes": ["Our DFT code projects the states on free atoms' orbitals, made orthogonal by Löwdin's method, and our own script averages over energy, so counts and shares are approximate.", "A shell's centre is the mean energy of the middle 80% of its filled states, over all its element's atoms, and its marks are the means around their 10% and 90% points. Its count includes its share of the bonds, so a formally empty shell has one too.", "What a shell has below the lowest energy that is counted, as in the 2s bands of N, O and F, is left out, so its count can be short.", "Energies are from the valence-band top, and states are counted down to −12 eV. A shell may have gaps between its marks, so its centre is a mean and needn't be a level. Weight in a distant band can pull a mark far out, and the centre too.", "The shares of the highest filled and the lowest empty state are means over any states that are degenerate with them. Those within 0.3 eV can differ, since a flatter band nearby can outweigh that state.", "The rest of the states lies in shells that aren't named, such as most elements' outer s, or in no orbital, as between the atoms. Most metals' empty p shells aren't projected on, so their neighbours' counts and shares take in part of that weight.", "The empty d shells of Sr and Ca are projected on for the shares, and not for the counts.", "The d shells of Sr and Ca are wide enough to take in part of the neighbours' states, so their weight in the filled states can be too high.", "The remaining notes are on the crystal's structure and ground state.", "The gap in r²SCAN is typically 20 to 30% too narrow, by our tests."], "structure": {"cell": {"a": 5.567, "b": 6.001, "c": 9.801, "beta": 123.67}, "sites": [["Sr", "2a", 0, 0, 0], ["Ca", "4e", 0.2177, 0.05, 0.7287], ["Mo", "2d", 0.5, 0, 0.5], ["O", "4e", 0.1728, 0.1587, 0.4628], ["O", "4e", 0.2546, 0.7384, 0.4053], ["O", "4e", 0.41, 0.0877, 0.2866]], "relaxed_in": "r²SCAN", "starting_structure": "a calculated one from the Alexandria database"}, "values": {"filled_shells": {"Mo 4d": {"electrons_per_atom": 3.3, "centre_eV": -3.97, "lower_mark_eV": -4.4, "upper_mark_eV": -3.4}, "O 2p": {"electrons_per_atom": 5.1, "centre_eV": -1.78, "lower_mark_eV": -4.1, "upper_mark_eV": -0.4}}, "shares_within_0.3_eV_of_the_valence_band_top_percent": {"O 2p": 95, "Ca 3d": 2, "Sr 4d": 1, "the rest": 2}, "shares_within_0.3_eV_of_the_conduction_band_bottom_percent": {"Mo 4d": 62, "O 2p": 23, "Sr 4d": 6, "Ca 3d": 4, "the rest": 5}, "shares_of_the_highest_filled_state_percent": {"O 2p": 97, "Ca 3d": 1, "the rest": 2}, "shares_of_the_lowest_empty_state_percent": {"Mo 4d": 65, "O 2p": 17, "Sr 4d": 10, "Ca 3d": 2, "the rest": 6}}, "ground_state": {"method": "r²SCAN", "program": "our DFT code", "energy_above_hull_meV_per_atom": 84, "magnetic_order": "none"}, "run_times": {"this_property": ["Our DFT code, r²SCAN single point with density of states, 2 runs (20 atoms, 60 k-points, 630-point k-mesh for the density of states): 34 to 45 s each on 16 vCPUs.", "Of these, the runs added for the analysis of the shells (methods run: r²SCAN) used 12 vCPU-minutes.", "Of these, the runs added for the analysis of the band edges (methods run: r²SCAN) used 9.1 vCPU-minutes.", "A calculation may also rest on runs that weren't added for it."]}}